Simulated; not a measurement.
{"formula": "LaFe2Al8", "space_group": "Pbam", "property": "surface energy and work function", "of": {"face": "(0 1 0)", "termination": "Al, with LaAl at 0.94 Å beneath it as cut"}, "method": {"name": "r²SCAN on a slab", "program": "dft", "known_error": "In our r²SCAN tests on four faces of Fe and Ni, work functions were 0.25 to 1.0 eV too low, and Fe's mean surface energy matched measurement; other magnets' are untested."}, "notes": ["The slab was started in the crystal's magnetic order, and no other was tried at the face.", "The surface stress is rough: in our test on one face of a metal, it went from 0.8 to 1.9 N/m with the mesh and the thickness.", "The moments are sizes, for each element's outermost atoms, however deep those lie. Each is within a sphere whose radius is about 0.4 of its atom's shortest bond, so a change in that bond at the face changes the value by that alone.", "The cut parts a slightly buckled plane of atoms, and a face that ends in the whole plane can have very different values.", "The cut breaks 23.5 Al–Al (2.81 to 3.13 Å), 19.6 La–Al (3.19 to 3.34 Å) and 3.9 Fe–Al (2.34 Å) bonds per nm², for the two new faces together.", "The slab is bare and stoichiometric. A learned potential (PET-OMat) chose its cut and starting positions, from which r²SCAN relaxed it. A reconstruction may have been missed, and no other thickness was tried.", "The remaining notes are on the crystal's structure and ground state.", "r²SCAN can give a metal moments that are too large, or that the real one lacks, and can choose the wrong order."], "values": {"surface_energy_J_per_m2": 1.51, "work_function_eV": 4.15, "tensile_surface_stress_averaged_over_directions_N_per_m": 0.9, "outer_atoms_move_out_from_slab_middle_A": {"Al": -0.03}, "moment_within_spheres_of_topmost_atoms_μB": {"Fe": 2.05}, "their_moment_within_spheres_in_the_crystal_μB": {"Fe": 0.95}}, "structure": {"cell": {"a": 12.528, "b": 14.334, "c": 4.068}, "sites": [["La", "4g", 0.1599, 0.1812, 0], ["Fe", "4g", 0.0314, 0.5868, 0], ["Fe", "4g", 0.1478, 0.9014, 0], ["Al", "2a", 0, 0, 0], ["Al", "2d", 0, 0.5, 0.5], ["Al", "4g", 0.0929, 0.7451, 0], ["Al", "4g", 0.1679, 0.4532, 0], ["Al", "4h", 0.0272, 0.8678, 0.5], ["Al", "4h", 0.0479, 0.3215, 0.5], ["Al", "4h", 0.1578, 0.6199, 0.5], ["Al", "4h", 0.1676, 0.0056, 0.5], ["Al", "4h", 0.2325, 0.828, 0.5]], "relaxed_in": "r²SCAN", "starting_structure": "a calculated one from the Materials Project", "slab": {"atoms": 88, "thickness_A": 14.3, "surface_cell": {"a": 8.14, "b": 12.53, "gamma": 90.0}}}, "ground_state": {"method": "r²SCAN", "program": "dft", "energy_above_hull_meV_per_atom": 0, "magnetic_order": "antiferromagnetic"}, "notes_on_the_results": {"notes": ["Another cut of this face gives 1.62 J/m²."]}, "run_times": {"this_property": ["The learned potential PET-OMat, first guess at the structure, which DFT may not use (88 atoms): 9 s on 4 vCPUs (Intel Xeon).", "The learned potential PET-OMat, screening and relaxations of candidate slabs, 5 runs: from 9 s (at most 96 atoms) to 5.9 min (at most 200 atoms, 4 faces) on 16 vCPUs (AMD EPYC), summing to 16 min.", "r²SCAN relaxation in a fixed cell, 3 runs (88 atoms, 15 k-points, spin-polarised, cell with vacuum): from 2.0 min to 3.0 min (both of those: 6 steps) on 16 vCPUs (AMD EPYC), summing to 7.4 min.", "r²SCAN relaxation in a fixed cell, 2 runs (176 atoms, 10 k-points, spin-polarised, cell with vacuum): 5.9 min (6 steps) and 8.3 min (7 steps) on 32 vCPUs (AMD EPYC).", "r²SCAN single point, 7 runs (spin-polarised): from 2.8 min (88 atoms, 175 k-points) to 14 min (176 atoms, 21 k-points, cell with vacuum) on 16 vCPUs, summing to 49 min.", "r²SCAN single point (176 atoms, 21 k-points, spin-polarised, cell with vacuum): 12 min on 32 vCPUs (AMD EPYC).", "Together these used 33 vCPU-hours.", "These runs were for 5 cuts of its faces together."]}}